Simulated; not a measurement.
{"formula": "CaZn4Sn3", "space_group": "P4/mmm", "property": "optical response and colour of a metal", "method": {"name": "r²SCAN", "program": "dft", "known_error": "In our tests on 21 metals, its reflectance near 633 nm missed the measured one by 4 percentage points in the median, but by 19 to 28 in copper, TiN and AuAl₂, and in an earlier test by 38 in VN."}, "notes": ["The spectrum is that of independent particles, without local fields or spin–orbit coupling. The free electrons' damping isn't calculated, but taken as 0.1 eV. The transitions between bands are smeared by 0.1 eV, and their lifetimes, which would smooth peaks and dips, are left out.", "A reflectance is a flat surface's at normal incidence, and the colour is that of its mirror reflection in daylight. They and ε are means over polarisations. The film is free-standing and has that mean ε, and the sunlight is AM1.5G. The sphere is far smaller than the wavelength, and a value for a range is a mean over photon energy. The dip is the lowest clear local minimum from 390 to 750 nm, and its place is only rough.", "The lowest plasmon is taken as the first energy at which ε₁ rises through zero with an ε₂ under 2, or under 5 if that zero is sharp. The strongest peak of energy loss can lie far higher. Over 8 eV ε₁ often grazes zero, so the plasmon can be many eV wide, and another zero could have counted. Its energy hasn't been tested against measurement.", "The remaining notes are on the crystal's structure and ground state.", "r²SCAN puts grey tin, the reference for Sn, about 0.1 eV per atom too far below white tin, the metal (against the real difference in Mehl et al., arXiv:2010.07168). So a metal's formation energy can be about 0.1 eV too high for each Sn atom, as our fit to measured intermetallics also finds, with a wide scatter. That changes its energy above the hull only where elemental Sn is a competing phase."], "values": {"unscreened_plasma_energy_of_free_electrons_eV": 4.34, "least_unscreened_plasma_energy_over_polarisations_eV": 3.49, "polarisation_of_plasmon_and_onset": "across c", "lowest_plasmon_eV": 12.62, "interband_onset_eV": null, "reflectance_percent": {"450 nm": 64, "550 nm": 59, "633 nm": 56, "650 nm": 56}, "permittivity_at_633_nm": {"ε1": 1.7, "ε2": 22}, "dip_in_reflectance": {"wavelength_nm": 620, "reflectance_percent": 56}, "interband_ε2": {"0.5 eV": 54, "0.75 eV": 43, "1 eV": 34, "1.25 eV": 41, "1.5 eV": 26, "2 eV": 22, "3 eV": 21, "5 eV": 4.3}, "colour_CIELAB": {"L*": 81, "a*": -1, "b*": -5, "C*": 5}, "sunlight_absorbed_by_an_opaque_piece_percent": 37, "daylight_through_a_10_nm_film_percent": 18, "width_of_hyperbolic_range_eV": 0.0, "absorption_of_a_small_sphere_in_water_um2_per_um3": {"400 to 700 nm": 10, "700 to 1350 nm": 4.5}, "mean_interband_ε2_from_800_to_2500_nm": 39}, "structure": {"cell": {"a": 4.758, "c": 8.101}, "sites": [["Ca", "1a", 0, 0, 0], ["Zn", "4i", 0, 0.5, 0.3291], ["Sn", "1b", 0, 0, 0.5], ["Sn", "2h", 0.5, 0.5, 0.172]], "relaxed_in": "r²SCAN", "starting_structure": "a guess, made by putting other elements into a known structure and scaling its cell"}, "ground_state": {"method": "r²SCAN", "program": "dft", "energy_above_hull_meV_per_atom": 138, "magnetic_order": "none"}, "notes_on_the_results": {"notes": ["The free electrons' plasma energy is 4.34 eV (4.7 across c and 3.5 along c). The plasmon is given for light polarised across c, where the crystal conducts best. With the transitions between bands, the lowest plasmon lies at 12.62 eV, where that polarisation's ε₁ rises through zero and ε₂, with the free electrons' part, is 0.38.", "Up to 8 eV, the mean ε₂ of the transitions between bands has a local peak of 26 at 2.4 eV. For light polarised across c, the ε₂ of the transitions between bands is already over 1 at 0.3 eV, the lowest energy that is looked at, so no onset is given. A clear window, in which it stays under 1 just above the plasmon, is looked for only where the plasmon lies under 5 eV.", "At 633 nm, by axis, ε is −4.7 + 23i across c and 15 + 18i along c. Depending on the polarisation, it reflects 60% across c and 47% along c, a contrast of 13 points.", "The absorption of a small sphere of it in water has no strong, clear peak between 0.5 and 5 eV, but rises to 86 μm² per μm³ by 5 eV. The sphere's plasmon needs ε₁ near −3.5 and a small ε₂.", "From 0.67 eV to 2.89 eV, ε₁ is negative for one polarisation and positive for another. But to count as hyperbolic it has to be larger in size than ε₂ in both, and no such range is 0.05 eV wide. Within that stretch it comes nearest at 1.56 eV, where ε is −14 + 30i across c and 6.9 + 13i along c."]}, "run_times": {"this_property": ["r²SCAN single point with independent-particle optics (8 atoms, 384 k-points, 192-point k-mesh for the optics, 108 bands, k·p interpolation between the k-points): 48 s on 4 vCPUs (AMD EPYC)."]}}